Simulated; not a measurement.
{"formula": "Ba2P7I", "space_group": "P2_1/m", "property": "large polarons", "method": {"name": "r²SCAN+rVV10, by Fröhlich's model and Feynman's solution of it, from the band masses, the Born charges and the vibrations at Γ, with the response to a field in r²SCAN", "program": "dft", "known_error": "In our tests on six simple semiconductors and halides, the electrons' coupling lay within 20% of the value that follows from measurements in five (listed by Devreese, arXiv:cond-mat/0004497) and was half of it in CuCl (whose measured phonon we took from memory), and holes, edges of d or f bands and compounds of Pb, Bi or Po weren't tested."}, "notes": ["Spin–orbit coupling is left out. Where an edge is made of the levels of I, other than s levels, it can change that carrier's mass severalfold, and the other values change with the mass.", "Masses are in electron masses, at the polar phonons' energy from each band edge, and α is the Fröhlich coupling. The model leaves out short-range forces, which can trap a carrier whatever its α.", "Here k is in the reciprocal vectors of the cell that is given.", "The remaining notes are on the crystal's structure and ground state.", "The gap in r²SCAN+rVV10 is typically 20 to 30% too narrow, by our tests."], "structure": {"cell": {"a": 6.385, "b": 6.923, "c": 12.073, "beta": 95.99}, "sites": [["Ba", "2e", 0.0744, 0.25, 0.361], ["Ba", "2e", 0.302, 0.25, 0.9507], ["P", "2e", 0.4984, 0.25, 0.5519], ["P", "2e", 0.8344, 0.25, 0.5937], ["P", "2e", 0.8361, 0.25, 0.775], ["P", "4f", 0.3682, 0.5054, 0.1995], ["P", "4f", 0.3648, 0.0809, 0.6855], ["I", "2e", 0.8438, 0.25, 0.0864]], "relaxed_in": "r²SCAN+rVV10", "starting_structure": "a calculated one from the Materials Project"}, "values": {"electron_frohlich_coupling": 1.77, "electron_polaron_binding_meV": 29, "electron_polaron_mass_m_e": 1.2, "hole_frohlich_coupling": 2.21, "hole_polaron_binding_meV": 37, "hole_polaron_mass_m_e": 1.5, "mean_longitudinal_polar_phonon_meV": 16}, "ground_state": {"method": "r²SCAN+rVV10", "program": "dft", "energy_above_hull_meV_per_atom": 0, "magnetic_order": "none"}, "notes_on_the_results": {"notes": ["ε∞ is 6.41 and ε₀ is 11.1, and 1/ε∞ − 1/ε₀, as a mean over directions, is 0.0660. The longitudinal polar modes that screen most lie between 12 and 18 meV.", "Electrons, at the zone-boundary point k = (0.5, 0.5, 0): the conductivity mass is 0.81, and α uses ⟨√m⟩² = 0.84, over 2 bands. Summed over the polar modes, α is 1.77, and with a mean phonon of 16 meV the length √(ħ/2mω) is 16.9 Å. The polaron is bound by 29.0 meV, and its mass is 1.2. The bands' mixing, which is left out, would make the polaron heavier. By direction and band, the masses run from about 0.41 to 1.3 or more, so one mass stands for them only roughly. Another valley at a point near k = (0, 0.38, 0), 0.09 eV further from the gap, is left out.", "Holes, at the zone-boundary point k = (0, 0, 0.5): the conductivity mass is 0.67, and α uses ⟨√m⟩² = 1.4. Summed over the polar modes, α is 2.21, and with a mean phonon of 16 meV the length √(ħ/2mω) is 13.1 Å. The polaron is bound by 37.1 meV, and its mass is 1.5. With the band's anisotropy, the coupling adds to the polaron's mass, to first order, as α = 3.99 would in a round band. By direction and band, the masses run from about 0.23 to 19 or more, so one mass stands for them only roughly.", "Each band within 0.12 eV of an edge is calculated out to 0.4 Å⁻¹ from it, and interpolated smoothly between the calculated directions. The conductivity mass is from the carriers' mean squared speed in those bands, by Boltzmann's weights. Their kT is set to two fifths of the phonons' energy, so that a parabolic band's current would be carried at that energy.", "For the coupling and the range of masses, a band is taken as a parabola in each direction, which understates α and the polaron's mass where it flattens further out. Where it doesn't reach the phonons' energy, the parabola is fitted where it comes nearest to that, and is rough. In the coupling, a split-off band counts by its Boltzmann factor at 300 K, or is left out if it's over 0.04 eV away and flat in some direction. A polaron's mass is the conductivity mass times the factor that Feynman's whole solution gives for the ellipsoid that best fits its band."]}, "run_times": {"this_property": ["r²SCAN+rVV10 finite-difference Γ-point phonons with their ground state (20 atoms, 36 k-points): 2.2 min on 16 vCPUs (AMD EPYC).", "r²SCAN DFPT permittivity and Born charges with their ground state (20 atoms, 36 k-points, further k-points of its own for the field's response): 64 s on 16 vCPUs (AMD EPYC).", "r²SCAN+rVV10 single point with band energies, 5 runs (20 atoms, 24 k-points): from 4 s (bands at 13 k-points) to 34 s (bands at 105 k-points) on 16 vCPUs, summing to 83 s.", "r²SCAN+rVV10 single point with band energies (20 atoms, 24 k-points, bands at 169 k-points): 58 s on 16 vCPUs (Intel Xeon).", "Together these used 89 vCPU-minutes."]}}